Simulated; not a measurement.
{"formula": "HfPt2", "space_group": "Cmcm", "property": "relaxed structure and formation energy", "method": {"name": "r²SCAN", "program": "our DFT code", "known_error": "On alloys and other crystals with few anions or none in our tests, it missed measured formation enthalpies by 0.05 eV per atom and volumes by 1.5% on average. Its competing phases and elements may have used any of our builds. Put on one zero, their energies agreed within 0.13 meV per atom in nine of ten, but about one magnetic run in fifty ended in another state."}, "notes": ["A learned potential took the relaxation's first steps, and DFT finished it. No distortion of lower symmetry was looked for, except any that an order of spins or orbitals brings, so the crystal may be unstable against one.", "The values with spin–orbit coupling rest on a further run, with no atom moved. All the others leave it out. In our tests on six compounds, our DFT code and VASP differed by 0.01 eV per atom on average in the coupling's effect on the formation energy.", "The hull is built from a list of measured and predicted phases of these elements, in the same method. Most of those were relaxed by a learned potential and then loosely by DFT, which in a few left the potential's cell as it was.", "In our tests the cohesive energies of 22 transition metals missed by 0.4 eV per atom on average, and a compound carries its elements' errors in proportion.", "The states at the Fermi level are averaged over about 0.1 eV.", "The formation energy is relative to hcp Hf and fcc Pt."], "structure": {"cell": {"a": 8.679, "b": 4.894, "c": 4.827}, "sites": [["Hf", "4c", 0, 0.2302, 0.25], ["Pt", "8g", 0.1615, 0.7144, 0.25]], "relaxed_in": "r²SCAN", "before_relaxation": {"source": "a calculated one from the Alexandria database", "space_group": "Cmcm", "cell": {"a": 8.748, "b": 4.916, "c": 4.844}, "sites": [["Hf", "4c", 0, 0.229, 0.25], ["Pt", "8g", 0.1613, 0.7126, 0.25]]}}, "values": {"formation_energy_eV_per_atom": -1.112, "energy_above_hull_meV_per_atom": 64, "cohesive_energy_eV_per_atom": 7.02, "band_gap_eV": 0.0, "states_at_fermi_level_per_eV_per_atom": 0.53, "unenhanced_sommerfeld_coefficient_mJ_per_K2_per_mol_of_atoms": 1.25, "density_g_per_cm3": 18.42, "volume_Å3_per_atom": 17.09, "magnetic_order": "none", "formation_energy_with_spin_orbit_eV_per_atom": -1.079, "band_gap_with_spin_orbit_eV": 0.0, "states_at_fermi_level_with_spin_orbit_per_eV_per_atom": 0.64, "dimensions_of_bonding": 3, "is_polar": false, "nearest_neighbours_Å": {"Hf–Pt": 2.75}, "neighbours": {"Hf": "10 Pt at 2.75 to 2.94 Å and 2 Hf at 3.30 Å", "Pt": "5 Hf at 2.75 to 2.94 Å and 7 Pt at 2.80 to 3.20 Å [anticuboctahedron]"}, "lowest_mixture_of_other_formulas": [{"formula": "Hf7Pt10", "space_group": "Cmce", "share_of_atoms": 0.515, "formation_energy_eV_per_atom": -1.201, "structure_is_by_analogy": true}, {"formula": "HfPt3", "space_group": "P6_3/mmc", "share_of_atoms": 0.485, "formation_energy_eV_per_atom": -1.15, "structure_is_from": "the Materials Project"}], "energy_above_that_mixture_meV_per_atom": 64}, "notes_on_the_results": {"notes": ["Another structure of this formula, one built by analogy with a form of HfPd₂, in space group I4/mmm, lies 5 meV per atom above the crystal, which counts as a tie, and has nearly the same volume.", "No lower state came from starting with parallel or opposed spins."]}, "run_times": {"relaxation_and_ground_state": ["The learned potential PET-MAD, first guess at the structure, which DFT may not use (6 atoms): 18 s on 4 vCPUs (AMD EPYC).", "Our DFT code, r²SCAN single point, 10 runs: from 9 s (6 atoms, 336 k-points, light settings) to 48 s (12 atoms, 150 k-points, spin-polarised, light settings) on 4 vCPUs (Intel Xeon), summing to 3.9 min.", "Our DFT code, r²SCAN single point, 2 runs (12 atoms, 168 k-points, spin-polarised, light settings): 16 to 19 s each on 16 vCPUs (Intel Xeon).", "Our DFT code, r²SCAN relaxation, 2 runs (6 atoms): 7 s (800 k-points, 3 steps) and 8 s (448 k-points, 5 steps) on 16 vCPUs.", "Our DFT code, r²SCAN single point with band energies (6 atoms, 448 k-points, bands at 335 k-points): 11 s on 16 vCPUs (Intel Xeon).", "Our DFT code, r²SCAN single point with density of states (6 atoms, 216 k-points, 1,728-point k-mesh for the density of states): 48 s on 4 vCPUs (Intel Xeon).", "Our DFT code, r²SCAN+SOC single point with density of states (6 atoms, 216 k-points, 1,728-point k-mesh for the density of states): 28 s on 16 vCPUs (Intel Xeon).", "Together these used 44 vCPU-minutes."]}}